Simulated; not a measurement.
{"formula": "SrAu2Ga", "space_group": "Pnma", "property": "plasma frequency and Fermi velocity", "method": {"name": "r²SCAN", "program": "The DFT code and BoltzTraP2 26.3.1", "known_error": "In our tests on 28 metals, its plasma frequencies missed the measured ones by 13% in the median and were mostly too high, most of all in the magnets Fe and FeSn, at 1.7 and 2.6 times the measured."}, "notes": ["BoltzTraP2 interpolated the bands from 1782 irreducible k-points. The sums over the Fermi surface are at 300 K, without spin–orbit coupling. The plasma frequency is Drude's, unscreened. All electrons are taken to have one mean free path λ, which isn't calculated. Correlations that make electrons heavier are left out."], "caution": "The crystal's structure or ground state is in some doubt; see the notes after the results.", "values": {"plasma_frequency_eV": 3.12, "rms_fermi_velocity_1e5_m_per_s": 6.02, "resistivity_times_mean_free_path_1e-16_ohm_m2": 32.7, "lowest_plasma_frequency_eV": 2.01, "highest_plasma_frequency_eV": 4.03, "resistivity_times_mean_free_path_along_best_axis_1e-16_ohm_m2": 21.5, "resistivity_times_mean_free_path_along_worst_axis_1e-16_ohm_m2": 59.9}, "structure": {"cell": {"a": 7.959, "b": 7.157, "c": 6.225}, "sites": [["Sr", "4c", 0.0222, 0.25, 0.1492], ["Au", "8d", 0.1807, 0.0538, 0.5796], ["Ga", "4c", 0.3664, 0.25, 0.8567]], "relaxed_in": "r²SCAN", "starting_structure": "a calculated one from the Alexandria database"}, "ground_state": {"method": "r²SCAN", "program": "dft", "energy_above_hull_meV_per_atom": 30, "magnetic_order": "none"}, "notes_on_the_results": {"notes": ["The plasma frequency is 4.03 eV along b, 3.01 along c and 2.01 along a, with a root mean square of 3.12. On their own k-mesh, these sums have 0.23 states per eV and atom at the Fermi level.", "The resistivity times λ is 21.5 × 10⁻¹⁶ Ω m² along b, 35.1 along c and 59.9 along a, with a harmonic mean of 32.7.", "The remaining notes are on the crystal's structure and ground state.", "Learned potentials relaxed some other structures of this formula and put them higher, and DFT didn't calculate them, so one may still be lower."]}, "run_times": {"this_property": ["r²SCAN single point with band energies, 11 runs (16 atoms, 144 k-points): from 11 s (bands at 54 k-points) to 89 s (bands at 594 k-points) on 16 vCPUs, summing to 10 min.", "BoltzTraP2, band interpolation and Boltzmann transport, 5 runs (16 atoms, 8 bands): from 2 s (54 irreducible k-points) to 18 s (1,782 irreducible k-points) on 4 vCPUs (AMD EPYC), summing to 32 s.", "Together these used 2.8 vCPU-hours."]}}